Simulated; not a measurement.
{"formula": "Ba2CoIr", "space_group": "R3m", "property": "optical response and colour of a metal", "method": {"name": "r²SCAN+rVV10", "program": "dft", "known_error": "In our tests on 21 metals, its reflectance near 633 nm missed the measured one by 4 percentage points in the median, but by 19 to 28 in copper, TiN and AuAl₂, and in an earlier test by 38 in VN."}, "notes": ["The spectrum is that of independent particles, without local fields or spin–orbit coupling. The free electrons' damping isn't calculated, but taken as 0.1 eV. The transitions between bands are smeared by 0.1 eV, and their lifetimes, which would smooth peaks and dips, are left out.", "A reflectance is a flat surface's at normal incidence, and the colour is that of its mirror reflection in daylight. They and ε are means over polarisations. The film is free-standing and has that mean ε, and the sunlight is AM1.5G. The sphere is far smaller than the wavelength, and a value for a range is a mean over photon energy. The dip is the lowest clear local minimum from 390 to 750 nm, and its place is only rough.", "These are the figures of the magnetic order that is given, and can change much with that order. The plasma energy and colour can be far off if the moments are false. Local fields would change ε most for light polarised perpendicular to its layers.", "The lowest plasmon is taken as the first energy at which ε₁ rises through zero with an ε₂ under 2, or under 5 if that zero is sharp. The strongest peak of energy loss can lie far higher.", "The remaining notes are on the crystal's structure and ground state.", "r²SCAN puts the magnetic metals Cr, Fe and Co too low in energy beside many of their compounds, so one that has been made can seem unstable, most of all where that element is among its competing phases.", "r²SCAN+rVV10 can give a metal moments that are too large, or that the real one lacks, and can choose the wrong order."], "values": {"unscreened_plasma_energy_of_free_electrons_eV": 2.25, "least_unscreened_plasma_energy_over_polarisations_eV": 1.89, "polarisation_of_plasmon_and_onset": "across c", "lowest_plasmon_eV": 7.27, "interband_onset_eV": null, "reflectance_percent": {"450 nm": 39, "550 nm": 41, "633 nm": 45, "650 nm": 44}, "permittivity_at_633_nm": {"ε1": 1.9, "ε2": 14}, "dip_in_reflectance": {"wavelength_nm": 500, "reflectance_percent": 38}, "interband_ε2": {"0.5 eV": 33, "0.75 eV": 20, "1 eV": 19, "1.25 eV": 17, "1.5 eV": 17, "2 eV": 14, "3 eV": 13, "5 eV": 4.1}, "colour_CIELAB": {"L*": 70, "a*": 4, "b*": 2, "C*": 4}, "sunlight_absorbed_by_an_opaque_piece_percent": 54, "daylight_through_a_10_nm_film_percent": 37, "width_of_hyperbolic_range_eV": 0.0, "absorption_of_a_small_sphere_in_water_um2_per_um3": {"400 to 700 nm": 17, "700 to 1350 nm": 6.9}, "mean_interband_ε2_from_800_to_2500_nm": 20}, "structure": {"cell": {"a": 4.218, "c": 25.637}, "sites": [["Ba", "3a", 0, 0, 0], ["Ba", "3a", 0, 0, 0.1694], ["Co", "3a", 0, 0, 0.4179], ["Ir", "3a", 0, 0, 0.7515]], "relaxed_in": "r²SCAN+rVV10", "starting_structure": "a calculated one from the Alexandria database"}, "ground_state": {"method": "r²SCAN+rVV10", "program": "dft", "energy_above_hull_meV_per_atom": 106, "magnetic_order": "ferromagnetic"}, "notes_on_the_results": {"notes": ["The free electrons' plasma energy is 2.25 eV (2.4 across c and 1.9 along c). The plasmon is given for light polarised across c, where the crystal conducts best. That polarisation's ε₁ first rises through zero at 0.31 eV, but with an ε₂ of 60 that is too damped to count as a plasmon. The lowest zero that is sharp, or has little loss, is the plasmon at 7.27 eV. By axis, the lowest plasmons are: 7.27 eV (a zero at 0.31 eV is too damped) across c and none under 8 eV (a zero at 0.45 eV is too damped) along c.", "Up to 8 eV, the mean ε₂ of the transitions between bands has a local peak of 13 at 3.0 eV. For light polarised across c, the ε₂ of the transitions between bands is already over 1 at 0.3 eV, the lowest energy that is looked at, so no onset is given. A clear window, in which it stays under 1 just above the plasmon, is looked for only where the plasmon lies under 5 eV.", "At 633 nm, by axis, ε is 1.4 + 17i across c and 2.9 + 8.7i along c. Depending on the polarisation, it reflects 50% across c and 35% along c, a contrast of 15 points.", "The absorption of a small sphere of it in water has no strong, clear peak between 0.5 and 5 eV, but rises to 122 μm² per μm³ by 5 eV. The sphere's plasmon needs ε₁ near −3.5 and a small ε₂.", "From 3.00 eV to 4.28 eV, ε₁ is negative for one polarisation and positive for another, and that is the widest of several such stretches. But to count as hyperbolic it has to be larger in size than ε₂ in both, and no such range is 0.05 eV wide. Within that stretch it comes nearest at 3.35 eV, where ε is −4.3 + 11i across c and 3.4 + 8.8i along c."]}, "run_times": {"this_property": ["r²SCAN+rVV10 single point with independent-particle optics (4 atoms, 2,000 k-points, 56 empty bands, k·p interpolation between the k-points, spin-polarised): 4.1 min on 16 vCPUs (AMD EPYC)."]}}